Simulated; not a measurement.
{"series": "A free film of a compound in the phase antipolar orthorhombic (Pbca) with (001) faces, 6 layers of cations thick, at its crystal's own lattice, bare", "what_changes": "the compound", "about": "These values are gathered from the members' own records, and the series may have further members that aren't given here. A pair of members is compared in the methods that have both. The methods disagree on it if two put it in opposite orders, each by more than any stated margin, and it's otherwise too close to tell if one is within that margin. Signs are counted likewise. A percentage is null where the mean size is within the margin. Agreement between methods doesn't show that they're right.", "quantities": [{"quantity": "the mean surface energy of its two faces, in J/m²", "methods_and_checks": ["Single points, in VASP unless another code is named, on r²SCAN+rVV10 structures that the learned potential PET-MAD searched, at 0 K with static nuclei. One-shot HSE06 is HSE06's energy and levels on r²SCAN+rVV10's orbitals, without self-consistency. r²SCAN+rVV10's bare surface energies, as means over Wulff shapes, against 17 measured on oxides, nearly all by calorimetry on powders: 28% off on average (our mark is 25%), and 7 are too large in size; the changes between them are 79% off (mark 50%), and 37 of 49 go the right way. This missed our marks. The measurements disagree too: monoclinic ZrO2 has 3.45 J/m² by its heat of solution (Radha et al., 2009), and 1.93 by that of adsorbing water (Drazin and Castro, 2015). r²SCAN+rVV10's shifts of the outer atoms, against 18 from diffraction on TiO2, Al2O3, MgO and ZnO: 64% off on average (our mark is 40%), and 12 are too large in size; 16 of 18 have the right sign. This missed our marks. A search with twice the effort, from another seed, found a lower form, by over 0.02 J/m², in 0 of 40 bare films that keep their phase. The largest gain was 0.00 J/m², or 0% of their mean surface energy. The records give the forms so found, but a film with no such start may have missed as much."], "members": [{"member": "HfO2", "note": "A film that we count as having left this phase is 0.16 J/m² lower in r²SCAN+rVV10. Any faces with which it leaves its phase are passed over, so its faces needn't be those that it has at other thicknesses. It was cut through a plane of cations, which left at least one face grooved or stepped, with its outer plane only partly filled. Its layers here are equal groups of cations in order of their heights as cut, and one may span two planes.", "r²SCAN+rVV10": 2.21, "r²SCAN": 1.925, "PBEsol": 1.77, "LDA": 2.014, "one-shot HSE06": 1.754}, {"member": "ZrO2", "note": "A film that we count as having left this phase is 0.16 J/m² lower in r²SCAN+rVV10. Any faces with which it leaves its phase are passed over, so its faces needn't be those that it has at other thicknesses. It was cut through a plane of cations, which left at least one face grooved or stepped, with its outer plane only partly filled. Its layers here are equal groups of cations in order of their heights as cut, and one may span two planes.", "r²SCAN+rVV10": 1.971, "r²SCAN": 1.707, "PBEsol": 1.565, "LDA": 1.812, "one-shot HSE06": 1.574, "PBEsol in Quantum ESPRESSO": 1.584}, {"member": "Hf0.5Zr0.5O2", "note": "A film that we count as having left this phase is 0.16 J/m² lower in r²SCAN+rVV10. Any faces with which it leaves its phase are passed over, so its faces needn't be those that it has at other thicknesses. It was cut through a plane of cations, which left at least one face grooved or stepped, with its outer plane only partly filled. Its layers here are equal groups of cations in order of their heights as cut, and one may span two planes.", "r²SCAN+rVV10": 2.084, "r²SCAN": 1.81, "PBEsol": 1.662, "LDA": 1.907, "one-shot HSE06": 1.656}], "agreement": {"margin": 0.02, "all methods": {"on_each_member's_sign": {"agree": 3, "disagree": 0}, "on_each_pair's_order": {"agree": 3, "disagree": 0}}, "r²SCAN against r²SCAN+rVV10": {"on_each_member's_sign": {"agree": 3, "disagree": 0}, "on_each_pair's_order": {"agree": 3, "disagree": 0}, "mean_difference": -0.274, "mean_absolute_difference_as_percent_of_the_mean_size": 13.1, "mean_absolute_difference_in_changes_between_members_as_percent_of_their_mean_size": 8.8}, "PBEsol against r²SCAN+rVV10": {"on_each_member's_sign": {"agree": 3, "disagree": 0}, "on_each_pair's_order": {"agree": 3, "disagree": 0}, "mean_difference": -0.423, "mean_absolute_difference_as_percent_of_the_mean_size": 20.2, "mean_absolute_difference_in_changes_between_members_as_percent_of_their_mean_size": 14.2}, "LDA against r²SCAN+rVV10": {"on_each_member's_sign": {"agree": 3, "disagree": 0}, "on_each_pair's_order": {"agree": 3, "disagree": 0}, "mean_difference": -0.177, "mean_absolute_difference_as_percent_of_the_mean_size": 8.5, "mean_absolute_difference_in_changes_between_members_as_percent_of_their_mean_size": 15.5}, "one-shot HSE06 against r²SCAN+rVV10": {"on_each_member's_sign": {"agree": 3, "disagree": 0}, "on_each_pair's_order": {"agree": 3, "disagree": 0}, "mean_difference": -0.427, "mean_absolute_difference_as_percent_of_the_mean_size": 20.4, "mean_absolute_difference_in_changes_between_members_as_percent_of_their_mean_size": 24.7}}}, {"quantity": "the film's energy over the compound's usual crystal, in meV per cation", "methods_and_checks": ["Single points, in VASP unless another code is named, on r²SCAN+rVV10 structures that the learned potential PET-MAD searched, at 0 K with static nuclei. One-shot HSE06 is HSE06's energy and levels on r²SCAN+rVV10's orbitals, without self-consistency. r²SCAN+rVV10's bare surface energies, as means over Wulff shapes, against 17 measured on oxides, nearly all by calorimetry on powders: 28% off on average (our mark is 25%), and 7 are too large in size; the changes between them are 79% off (mark 50%), and 37 of 49 go the right way. This missed our marks. The measurements disagree too: monoclinic ZrO2 has 3.45 J/m² by its heat of solution (Radha et al., 2009), and 1.93 by that of adsorbing water (Drazin and Castro, 2015). r²SCAN+rVV10's shifts of the outer atoms, against 18 from diffraction on TiO2, Al2O3, MgO and ZnO: 64% off on average (our mark is 40%), and 12 are too large in size; 16 of 18 have the right sign. This missed our marks. A search with twice the effort, from another seed, found a lower form, by over 0.02 J/m², in 0 of 40 bare films that keep their phase. The largest gain was 0.00 J/m², or 0% of their mean surface energy. The records give the forms so found, but a film with no such start may have missed as much."], "members": [{"member": "HfO2", "note": "A film that we count as having left this phase is 0.16 J/m² lower in r²SCAN+rVV10. Any faces with which it leaves its phase are passed over, so its faces needn't be those that it has at other thicknesses. It was cut through a plane of cations, which left at least one face grooved or stepped, with its outer plane only partly filled. Its layers here are equal groups of cations in order of their heights as cut, and one may span two planes.", "r²SCAN+rVV10": 622.0, "r²SCAN": 565.1, "PBEsol": 521.2, "LDA": 573.9, "one-shot HSE06": 531.5}, {"member": "ZrO2", "note": "A film that we count as having left this phase is 0.16 J/m² lower in r²SCAN+rVV10. Any faces with which it leaves its phase are passed over, so its faces needn't be those that it has at other thicknesses. It was cut through a plane of cations, which left at least one face grooved or stepped, with its outer plane only partly filled. Its layers here are equal groups of cations in order of their heights as cut, and one may span two planes.", "r²SCAN+rVV10": 564.2, "r²SCAN": 510.3, "PBEsol": 472.4, "LDA": 525.9, "one-shot HSE06": 488.2}, {"member": "Hf0.5Zr0.5O2", "note": "A film that we count as having left this phase is 0.16 J/m² lower in r²SCAN+rVV10. Any faces with which it leaves its phase are passed over, so its faces needn't be those that it has at other thicknesses. It was cut through a plane of cations, which left at least one face grooved or stepped, with its outer plane only partly filled. Its layers here are equal groups of cations in order of their heights as cut, and one may span two planes.", "r²SCAN+rVV10": 591.0, "r²SCAN": 535.5, "PBEsol": 495.1, "LDA": 548.1, "one-shot HSE06": 507.4}], "agreement": {"margin": 3.0, "all methods": {"on_each_member's_sign": {"agree": 3, "disagree": 0}, "on_each_pair's_order": {"agree": 3, "disagree": 0}}, "r²SCAN against r²SCAN+rVV10": {"on_each_member's_sign": {"agree": 3, "disagree": 0}, "on_each_pair's_order": {"agree": 3, "disagree": 0}, "mean_difference": -55.4, "mean_absolute_difference_as_percent_of_the_mean_size": 9.4, "mean_absolute_difference_in_changes_between_members_as_percent_of_their_mean_size": 5.2}, "PBEsol against r²SCAN+rVV10": {"on_each_member's_sign": {"agree": 3, "disagree": 0}, "on_each_pair's_order": {"agree": 3, "disagree": 0}, "mean_difference": -96.2, "mean_absolute_difference_as_percent_of_the_mean_size": 16.2, "mean_absolute_difference_in_changes_between_members_as_percent_of_their_mean_size": 15.6}, "LDA against r²SCAN+rVV10": {"on_each_member's_sign": {"agree": 3, "disagree": 0}, "on_each_pair's_order": {"agree": 3, "disagree": 0}, "mean_difference": -43.1, "mean_absolute_difference_as_percent_of_the_mean_size": 7.3, "mean_absolute_difference_in_changes_between_members_as_percent_of_their_mean_size": 17.0}, "one-shot HSE06 against r²SCAN+rVV10": {"on_each_member's_sign": {"agree": 3, "disagree": 0}, "on_each_pair's_order": {"agree": 3, "disagree": 0}, "mean_difference": -83.4, "mean_absolute_difference_as_percent_of_the_mean_size": 14.1, "mean_absolute_difference_in_changes_between_members_as_percent_of_their_mean_size": 25.1}}}, {"quantity": "the film's gap, in eV", "methods_and_checks": ["Single points, in VASP unless another code is named, on r²SCAN+rVV10 structures that the learned potential PET-MAD searched, at 0 K with static nuclei. One-shot HSE06 is HSE06's energy and levels on r²SCAN+rVV10's orbitals, without self-consistency. The crystals' ionisation energies in HSE06, one-shot or self-consistent, against 9 from photoemission on oxides and GaN: 7% off on average (our mark is 10%), and 3 are too large in size; the changes between them are 71% off (mark 50%), and 24 of 27 go the right way. This missed our marks. A search with twice the effort, from another seed, found a lower form, by over 0.02 J/m², in 0 of 40 bare films that keep their phase. The largest gain was 0.00 J/m², or 0% of their mean surface energy. The records give the forms so found, but a film with no such start may have missed as much. One-shot gaps are wider than self-consistent ones by 10% in TiO2, 32% in CeO2, and within 5% of them in our other compounds that had both."], "members": [{"member": "HfO2", "note": "A film that we count as having left this phase is 0.16 J/m² lower in r²SCAN+rVV10. Any faces with which it leaves its phase are passed over, so its faces needn't be those that it has at other thicknesses. It was cut through a plane of cations, which left at least one face grooved or stepped, with its outer plane only partly filled. Its layers here are equal groups of cations in order of their heights as cut, and one may span two planes.", "r²SCAN+rVV10": 4.03, "one-shot HSE06": 5.22}, {"member": "ZrO2", "note": "A film that we count as having left this phase is 0.16 J/m² lower in r²SCAN+rVV10. Any faces with which it leaves its phase are passed over, so its faces needn't be those that it has at other thicknesses. It was cut through a plane of cations, which left at least one face grooved or stepped, with its outer plane only partly filled. Its layers here are equal groups of cations in order of their heights as cut, and one may span two planes.", "r²SCAN+rVV10": 3.77, "one-shot HSE06": 4.94}, {"member": "Hf0.5Zr0.5O2", "note": "A film that we count as having left this phase is 0.16 J/m² lower in r²SCAN+rVV10. Any faces with which it leaves its phase are passed over, so its faces needn't be those that it has at other thicknesses. It was cut through a plane of cations, which left at least one face grooved or stepped, with its outer plane only partly filled. Its layers here are equal groups of cations in order of their heights as cut, and one may span two planes.", "r²SCAN+rVV10": 3.87, "one-shot HSE06": 5.05}], "agreement": {"margin": 0.05, "one-shot HSE06 against r²SCAN+rVV10": {"on_each_member's_sign": {"agree": 3, "disagree": 0}, "on_each_pair's_order": {"agree": 3, "disagree": 0}, "mean_difference": 1.18, "mean_absolute_difference_as_percent_of_the_mean_size": 30.3, "mean_absolute_difference_in_changes_between_members_as_percent_of_their_mean_size": 7.7}}}, {"quantity": "the crystal's ionisation energy through the film's faces, as their mean, in eV", "methods_and_checks": ["Single points, in VASP unless another code is named, on r²SCAN+rVV10 structures that the learned potential PET-MAD searched, at 0 K with static nuclei. One-shot HSE06 is HSE06's energy and levels on r²SCAN+rVV10's orbitals, without self-consistency. The crystals' ionisation energies in HSE06, one-shot or self-consistent, against 9 from photoemission on oxides and GaN: 7% off on average (our mark is 10%), and 3 are too large in size; the changes between them are 71% off (mark 50%), and 24 of 27 go the right way. This missed our marks. A search with twice the effort, from another seed, found a lower form, by over 0.02 J/m², in 0 of 40 bare films that keep their phase. The largest gain was 0.00 J/m², or 0% of their mean surface energy. The records give the forms so found, but a film with no such start may have missed as much. One-shot gaps are wider than self-consistent ones by 10% in TiO2, 32% in CeO2, and within 5% of them in our other compounds that had both."], "members": [{"member": "HfO2", "note": "A film that we count as having left this phase is 0.16 J/m² lower in r²SCAN+rVV10. Any faces with which it leaves its phase are passed over, so its faces needn't be those that it has at other thicknesses. It was cut through a plane of cations, which left at least one face grooved or stepped, with its outer plane only partly filled. Its layers here are equal groups of cations in order of their heights as cut, and one may span two planes.", "r²SCAN+rVV10": 7.88, "one-shot HSE06": 8.64}, {"member": "ZrO2", "note": "A film that we count as having left this phase is 0.16 J/m² lower in r²SCAN+rVV10. Any faces with which it leaves its phase are passed over, so its faces needn't be those that it has at other thicknesses. It was cut through a plane of cations, which left at least one face grooved or stepped, with its outer plane only partly filled. Its layers here are equal groups of cations in order of their heights as cut, and one may span two planes.", "r²SCAN+rVV10": 7.69, "one-shot HSE06": 8.44}, {"member": "Hf0.5Zr0.5O2", "note": "A film that we count as having left this phase is 0.16 J/m² lower in r²SCAN+rVV10. Any faces with which it leaves its phase are passed over, so its faces needn't be those that it has at other thicknesses. It was cut through a plane of cations, which left at least one face grooved or stepped, with its outer plane only partly filled. Its layers here are equal groups of cations in order of their heights as cut, and one may span two planes.", "r²SCAN+rVV10": 7.77, "one-shot HSE06": 8.53}], "agreement": {"margin": 0.05, "one-shot HSE06 against r²SCAN+rVV10": {"on_each_member's_sign": {"agree": 3, "disagree": 0}, "on_each_pair's_order": {"agree": 3, "disagree": 0}, "mean_difference": 0.757, "mean_absolute_difference_as_percent_of_the_mean_size": 9.7, "mean_absolute_difference_in_changes_between_members_as_percent_of_their_mean_size": 5.3}}}, {"quantity": "the mean surface stress, in N/m", "methods_and_checks": ["Single points, in VASP unless another code is named, on r²SCAN+rVV10 structures that the learned potential PET-MAD searched, at 0 K with static nuclei. One-shot HSE06 is HSE06's energy and levels on r²SCAN+rVV10's orbitals, without self-consistency. It hasn't been checked against measurements. A search with twice the effort, from another seed, found a lower form, by over 0.02 J/m², in 0 of 40 bare films that keep their phase. The largest gain was 0.00 J/m², or 0% of their mean surface energy. The records give the forms so found, but a film with no such start may have missed as much."], "members": [{"member": "HfO2", "note": "A film that we count as having left this phase is 0.16 J/m² lower in r²SCAN+rVV10. Any faces with which it leaves its phase are passed over, so its faces needn't be those that it has at other thicknesses. It was cut through a plane of cations, which left at least one face grooved or stepped, with its outer plane only partly filled. Its layers here are equal groups of cations in order of their heights as cut, and one may span two planes.", "r²SCAN+rVV10": 0.08}, {"member": "ZrO2", "note": "A film that we count as having left this phase is 0.16 J/m² lower in r²SCAN+rVV10. Any faces with which it leaves its phase are passed over, so its faces needn't be those that it has at other thicknesses. It was cut through a plane of cations, which left at least one face grooved or stepped, with its outer plane only partly filled. Its layers here are equal groups of cations in order of their heights as cut, and one may span two planes.", "r²SCAN+rVV10": 0.07}, {"member": "Hf0.5Zr0.5O2", "note": "A film that we count as having left this phase is 0.16 J/m² lower in r²SCAN+rVV10. Any faces with which it leaves its phase are passed over, so its faces needn't be those that it has at other thicknesses. It was cut through a plane of cations, which left at least one face grooved or stepped, with its outer plane only partly filled. Its layers here are equal groups of cations in order of their heights as cut, and one may span two planes.", "r²SCAN+rVV10": 0.05}]}]}